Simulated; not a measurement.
{"formula": "LaAsO3", "space_group": "P2_1/m", "property": "lattice thermal conductivity", "of": {"temperature_K": 300}, "method": {"name": "the phonons' Boltzmann equation with three-phonon, four-phonon and isotope scattering, and wave-like tunnelling between branches, on forces from r²SCAN", "program": "The DFT code, phono3py 4.13 and FourPhonon 1.3, with our own scripts for the force constants", "known_error": "In our test of r²SCAN near 300 K on 7 crystals with such strongly damped phonons, it was typically a factor of 1.4 from the measured value, and mostly too low."}, "notes": ["The crystal is taken as perfectly ordered, and any mixing of its elements on one kind of site, as in a solid solution, would usually lower the conductivity, and greatly if their masses differ widely.", "The conductivity is a mean over directions, for the perfect lattice as it is at 0 K, whether or not that survives to this temperature.", "The force constants were fitted to the forces in 142 randomly displaced supercells, with Born charges found by perturbation theory with r²SCAN.", "The strongest bonds set the cubic forces' share, which says little of a loosely held atom.", "The carriers' medians are weighted by the heat that each mode carries, and that of the free path needn't be the product of the other two. These medians follow whichever modes still carry the heat, so more scattering can raise them.", "Branches are counted from the lowest at each wavevector.", "The phonons' mesh has 891 wavevectors, and a listed mode's share of the heat is that of all its equivalent wavevectors together. The modes nearest Γ also stand for the longer waves that the mesh misses, so their shares, and those of the lowest frequencies, depend on the mesh. The four-phonon rates are sampled at random, so the lifetime and share of a mode that is scattered mostly that way can be far off.", "Tunnelling between branches is in the conductivity, and is left out of the shares of the heat and of the medians.", "The grains' walls are taken to scatter every phonon. The values by axis within one grain have the bulk crystal's tunnelling.", "An element's sites are numbered in the order in which the structure lists them.", "Wavevectors q are in the reciprocal axes of the conventional cell.", "The remaining notes are on the crystal's structure and ground state.", "The gap in r²SCAN is typically 20 to 30% too narrow, by our tests."], "caution": "Some of these results are doubtful; see the notes after them.", "values": {"conductivity_W_per_m_K": 2.3, "conductivity_by_axis_W_per_m_K": {"a": 2.6, "b": 2.1, "c": 1.9}, "principal_conductivities_W_per_m_K": [1.9, 2.1, 2.8], "isotopically_pure_conductivity_W_per_m_K": 2.3, "conductivity_in_100_nm_grains_W_per_m_K": 1.9, "conductivity_by_axis_within_one_100_nm_grain_W_per_m_K": {"a": 2.2, "b": 1.9, "c": 1.6}, "frequency_below_which_heat_is_carried_in_100_nm_grains_cm-1": {"50%": 92, "90%": 456}, "percent_of_heat_by_the_lowest_three_branches_in_100_nm_grains": 49, "lattice_thermal_diffusivity_mm2_per_s": 0.96, "isochoric_heat_capacity_MJ_per_m3_K": 2.34, "heat_carriers": {"median_free_path_nm": 4.9, "median_speed_km_per_s": 2.6, "median_lifetime_ps": 2.0, "percent_of_heat_capacity_that_carries_half_the_heat": 1.9}, "frequency_below_which_heat_is_carried_cm-1": {"50%": 71, "90%": 417}, "percent_of_heat_by_frequency_cm-1": {"0 to 100": 60, "100 to 200": 17, "200 to 300": 9, "300 to 400": 3, "400 to 500": 5, "500 to 600": 0, "600 to 700": 5, "over 700": 1}, "percent_of_heat_by_branch": {"1": 12, "2": 25, "3": 20, "4": 3, "5": 2, "6": 3, "7 to 30": 35}, "modes_that_carry_the_most_heat": [{"branch": 3, "at": "q = (1/11, 0, 0)", "equivalent_wavevectors": 2, "frequency_cm-1": 42, "speed_km_per_s": 5.8, "lifetime_ps": 19, "percent_of_heat": 4.1}, {"branch": 3, "at": "q = (0, 0, 1/9)", "equivalent_wavevectors": 2, "frequency_cm-1": 35, "speed_km_per_s": 5.5, "lifetime_ps": 18, "percent_of_heat": 3.0}, {"branch": 2, "at": "q = (0, 0, 1/9)", "equivalent_wavevectors": 2, "frequency_cm-1": 19, "speed_km_per_s": 3.0, "lifetime_ps": 49, "percent_of_heat": 2.4}, {"branch": 3, "at": "q = (1/11, 0, −1/9)", "equivalent_wavevectors": 2, "frequency_cm-1": 42, "speed_km_per_s": 5.1, "lifetime_ps": 15, "percent_of_heat": 2.4}, {"branch": 2, "at": "q = (0, 1/9, 0)", "equivalent_wavevectors": 2, "frequency_cm-1": 22, "speed_km_per_s": 3.2, "lifetime_ps": 28, "percent_of_heat": 1.9}, {"branch": 1, "at": "q = (1/11, 0, 0)", "equivalent_wavevectors": 2, "frequency_cm-1": 22, "speed_km_per_s": 3.0, "lifetime_ps": 25, "percent_of_heat": 1.5}, {"branch": 2, "at": "q = (1/11, 0, −1/9)", "equivalent_wavevectors": 2, "frequency_cm-1": 23, "speed_km_per_s": 2.9, "lifetime_ps": 24, "percent_of_heat": 1.3}, {"branch": 3, "at": "q = (1/11, 1/9, 0)", "equivalent_wavevectors": 4, "frequency_cm-1": 55, "speed_km_per_s": 5.3, "lifetime_ps": 4.2, "percent_of_heat": 1.3}], "heat_capacity_weighted_anharmonic_linewidth_percent_of_frequency": 4.7, "cubic_forces_at_classical_thermal_displacements_percent_of_harmonic": 16, "four_phonon_percent_of_heat_carrying_phonons_scattering": 16, "tunnelling_percent_of_conductivity": 15}, "structure": {"cell": {"a": 4.444, "b": 5.321, "c": 6.231, "beta": 105.59}, "sites": [["La", "2e", 0.1629, 0.25, 0.2966], ["As", "2e", 0.4223, 0.25, 0.8532], ["O", "2e", 0.8272, 0.25, 0.8797], ["O", "4f", 0.3071, 0.0031, 0.6581]], "relaxed_in": "r²SCAN", "starting_structure": "a calculated one from the Materials Project"}, "ground_state": {"method": "r²SCAN", "program": "dft", "energy_above_hull_meV_per_atom": 0, "magnetic_order": "none"}, "notes_on_the_results": {"notes": ["The direction of the lowest principal value lies 13° from c.", "The conductivity would be 22% higher without four-phonon scattering, and unchanged in the relaxation-time approximation.", "Our own correction for the longest sound waves, which phono3py's mesh samples poorly, gives 10% of the conductivity.", "Tunnelling isn't calculated again for the mean values without four-phonon scattering, with one isotope of each element and in grains, but is held at 0.33 W/(m K).", "By the fitted force constants, the lowest optical mode at Γ is 79 cm⁻¹, moving the atoms mostly along b, with 58% of its kinetic energy on O (49% on O1), 29% on La and 13% on As; and the lowest mode of the waves that double the cell, at q = (1/2, 0, 0), is 40 cm⁻¹, moving the atoms mostly along b, with 68% of its kinetic energy on O (51% on O1 and 17% on O2), 19% on As and 13% on La.", "At 300 K its phonons are strongly damped. Heat then also shifts their frequencies, which is left out, and can change the value by a third or more.", "A separate calculation of its harmonic spectrum, by frozen waves, found no imaginary mode at its own wavevectors."]}, "run_times": {"this_property": ["Drawing of randomly displaced supercells: 2 s on 4 vCPUs (Intel Xeon).", "r²SCAN single point, 26 runs (50 atoms): from 9 s to 16 s (both of those: 2×2×2 k-mesh) on 16 vCPUs (AMD EPYC), summing to 5.2 min.", "r²SCAN single point, 120 runs: from 10 s (30 atoms, 2×2×2 k-mesh) to 27 s (50 atoms, 6 k-points) on 4 vCPUs (AMD EPYC), summing to 35 min.", "r²SCAN DFPT permittivity and Born charges with their ground state (10 atoms, 60 k-points, further k-points of its own for the field's response): 15 s on 16 vCPUs (AMD EPYC).", "phono3py and FourPhonon, phonon Boltzmann transport with three-phonon scattering and randomly sampled four-phonon processes, after a fit of force constants to given forces (10 atoms, 891 three-phonon q-points): 4.8 min on 16 vCPUs (Intel Xeon).", "Together these used 5.1 vCPU-hours."]}}